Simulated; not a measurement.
{"formula": "Ga2Se3", "space_group": "Cc", "property": "Raman spectrum", "method": {"name": "harmonic modes at Γ, from force constants, Born charges and Raman tensors by perturbation theory in r²SCAN, with Placzek's formula for a powder's areas at 532 nm and 300 K, off resonance", "program": "Our DFT code, with our own scripts for the modes, their symmetries and their areas", "known_error": "In our tests on 40 insulators, half of 110 measured Raman lines were met within 1.4%, and nine in ten within 7%; the line of largest area was the one that is measured strongest in 8 of 10 crystals (whose spectra we took from memory), and no efficiency was set against a measured one."}, "notes": ["Strongest means of largest area. Widths aren't calculated, and a narrow line may stand taller.", "Only a few kinds of bond are examined in naming a mode's motion, so it may also stretch others.", "The remaining notes are on the crystal's structure and ground state.", "The gap in r²SCAN is typically 20 to 30% too narrow, by our tests."], "caution": "Some of these results are doubtful; see the notes after them.", "structure": {"cell": {"a": 6.727, "b": 11.829, "c": 6.696, "beta": 108.6}, "sites": [["Ga", "4a", 0, 0.085, 0], ["Ga", "4a", 0.032, 0.2514, 0.5036], ["Se", "4a", 0.1342, 0.4146, 0.3631], ["Se", "4a", 0.145, 0.2565, 0.8898], ["Se", "4a", 0.1617, 0.0782, 0.3849]], "relaxed_in": "r²SCAN", "starting_structure": "a measured one from the Crystallography Open Database"}, "values": {"lines_allowed_by_symmetry": 27, "strongest_line_cm-1": 149, "strongest_line_percent_of_area": 42, "strongest_line_efficiency_1e-9_per_cm_per_sr": 3200, "total_efficiency_1e-9_per_cm_per_sr": 7700, "lines": [{"frequency_cm-1": 55, "symmetry": "A″", "area_percent_of_strongest": 4, "kinetic_energy_and_motion": "Se 62%, Ga 38%"}, {"frequency_cm-1": 57, "symmetry": "A′", "area_percent_of_strongest": 18, "kinetic_energy_and_motion": "Se 70%, Ga 30%"}, {"frequency_cm-1": 66, "symmetry": "A″", "area_percent_of_strongest": 5, "kinetic_energy_and_motion": "Se 84%, Ga 16%"}, {"frequency_cm-1": 80, "symmetry": "A′", "area_percent_of_strongest": 15, "kinetic_energy_and_motion": "Se 73%, Ga 27%"}, {"frequency_cm-1": 87, "symmetry": "A′", "area_percent_of_strongest": 3, "kinetic_energy_and_motion": "Se 52%, Ga 48%"}, {"frequency_cm-1": 94, "symmetry": "A″", "area_percent_of_strongest": 6, "kinetic_energy_and_motion": "Se 57%, Ga 43%"}, {"frequency_cm-1": 103, "symmetry": "A″", "area_percent_of_strongest": 8, "kinetic_energy_and_motion": "Se 72%, Ga 28%"}, {"frequency_cm-1": 104, "symmetry": "A′", "area_percent_of_strongest": 26, "kinetic_energy_and_motion": "Se 61%, Ga 39%"}, {"frequency_cm-1": 115, "symmetry": "A″", "area_percent_of_strongest": 3, "kinetic_energy_and_motion": "Ga 50%, Se 50%"}, {"frequency_cm-1": 118, "symmetry": "A′", "area_percent_of_strongest": 15, "kinetic_energy_and_motion": "Se 52%, Ga 48%"}, {"frequency_cm-1": 125, "symmetry": "A″", "area_percent_of_strongest": 2, "kinetic_energy_and_motion": "Se 67%, Ga 33%"}, {"frequency_cm-1": 149, "symmetry": "A′", "area_percent_of_strongest": 100, "kinetic_energy_and_motion": "Se 87%"}, {"frequency_cm-1": 189, "symmetry": "A″", "area_percent_of_strongest": "<1", "kinetic_energy_and_motion": "Se 88%"}, {"frequency_cm-1": 193, "symmetry": "A′", "area_percent_of_strongest": 3, "kinetic_energy_and_motion": "Se 90%"}, {"frequency_cm-1": 193, "symmetry": "A″", "area_percent_of_strongest": "<1", "kinetic_energy_and_motion": "Se 86%"}, {"frequency_cm-1": 212, "symmetry": "A′", "area_percent_of_strongest": "<1", "kinetic_energy_and_motion": "Se 57%, Ga 43%; stretches Ga–Se"}, {"frequency_cm-1": 214, "symmetry": "A′", "area_percent_of_strongest": 2, "kinetic_energy_and_motion": "Se 53%, Ga 47%; stretches Ga–Se"}, {"frequency_cm-1": 215, "symmetry": "A″", "area_percent_of_strongest": "<1", "kinetic_energy_and_motion": "Se 56%, Ga 44%; stretches Ga–Se"}, {"frequency_cm-1": 219, "symmetry": "A″", "area_percent_of_strongest": 1, "kinetic_energy_and_motion": "Ga 50%, Se 50%; stretches Ga–Se"}, {"frequency_cm-1": 220, "symmetry": "A′", "area_percent_of_strongest": 3, "kinetic_energy_and_motion": "Se 55%, Ga 45%; stretches Ga–Se"}, {"frequency_cm-1": 227, "symmetry": "A″", "area_percent_of_strongest": "<1", "kinetic_energy_and_motion": "Ga 68%, Se 32%; stretches Ga–Se"}, {"frequency_cm-1": 229, "symmetry": "A″", "area_percent_of_strongest": "<1", "kinetic_energy_and_motion": "Ga 53%, Se 47%; stretches Ga–Se"}, {"frequency_cm-1": 236, "symmetry": "A′", "area_percent_of_strongest": 2, "kinetic_energy_and_motion": "Ga 57%, Se 43%; stretches Ga–Se"}, {"frequency_cm-1": 268, "symmetry": "A″", "area_percent_of_strongest": 2, "kinetic_energy_and_motion": "Ga 52%, Se 48%; stretches Ga–Se"}, {"frequency_cm-1": 270, "symmetry": "A′", "area_percent_of_strongest": 4, "kinetic_energy_and_motion": "Ga 53%, Se 47%; stretches Ga–Se"}, {"frequency_cm-1": 280, "symmetry": "A″", "area_percent_of_strongest": 2, "kinetic_energy_and_motion": "Ga 61%, Se 39%; stretches Ga–Se"}, {"frequency_cm-1": 284, "symmetry": "A′", "area_percent_of_strongest": 13, "kinetic_energy_and_motion": "Ga 65%, Se 35%; stretches Ga–Se"}], "optical_modes_by_where_symmetry_allows_them": {"Raman and infrared": "13A′ + 14A″"}, "mean_electronic_permittivity": 6.94}, "measured": ["Measured on Ga2Se3 (phase not stated): electronic permittivity 8.9."], "ground_state": {"method": "r²SCAN", "program": "our DFT code", "energy_above_hull_meV_per_atom": 0, "magnetic_order": "none"}, "notes_on_the_results": {"notes": ["In the vibration at 149 cm⁻¹, with the largest move of an atom taken as 0.1 Å, the first-order changes of length include +0.02 to +0.07 Å for Ga–Se (2.34 to 2.47 Å long, and changing most at 2.46).", "For the three strongest lines, the sites with at least 15% of the kinetic energy are: Se3 (39%), Se1 (32%) and Se2 (16%) in the A′ line at 149 cm⁻¹; Se2 (41%), Ga1 (24%) and Ga2 (15%) in the A′ line at 104 cm⁻¹; Se1 (42%) and Ga2 (17%) in the A′ line at 57 cm⁻¹. An element's sites are numbered in the structure's order.", "With a least direct gap of only 1.62 eV in r²SCAN, the Raman strengths are rough, and in our test a gap of 1.2 eV gave ZnO the wrong strongest line. They grow fast as a gap narrows, so any error in the gap shows in them, and a laser of 2.33 eV that is near the real gap, or above it, gives other strengths, by resonance.", "Polar modes are given at their transverse frequencies, with only the Raman area that is scattered within about 15 cm⁻¹ of those. Their longitudinal and oblique waves scatter at other frequencies, up to 298 cm⁻¹, and are left out of the lines, the total and the shares.", "A separate calculation of its harmonic spectrum, by frozen waves, found no imaginary mode at its own wavevectors.", "The remaining notes are on the crystal's structure and ground state.", "Only estimates put some other structures of this formula higher, so one may still be lower. They rest partly on a stored DFT result in VASP's r²SCAN, shifted by a fit to the scale of our DFT code's r²SCAN, and partly on a structure that a learned potential relaxed, and DFT didn't."]}, "run_times": {"this_property": ["Our DFT code, r²SCAN DFPT Γ-point phonons, permittivity and Born charges with their ground state (10 atoms, 4×4×4 k-mesh, 6×6×6 k-mesh for the density and further k-points of its own for the field's response): 2.1 min on 16 vCPUs (AMD EPYC).", "Our DFT code, r²SCAN DFPT Raman tensors and χ⁽²⁾ with their ground state (10 atoms, 4×4×4 k-mesh, 7×7×7 k-mesh for the density and further k-points of its own for the field's response): 14 min on 16 vCPUs (AMD EPYC).", "Together these used 4.2 vCPU-hours."]}}